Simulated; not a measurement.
{"formula": "CeCoF6", "space_group": "R-3m", "property": "altermagnetism and spin splitting", "method": {"name": "r²SCAN+U (U = 1 eV on Ce and 2.3 eV on Co)", "program": "dft", "known_error": "Its classing of a given order agreed with a second analysis for all 137 antiferromagnets in our tests, so it is as sure as the calculated order and structure."}, "notes": ["These values belong to the calculated collinear order, which may well not be the real one, and another order would have others.", "The remaining notes are on the crystal's structure and ground state.", "In our tests on five chlorides and bromides, the gap in r²SCAN with a U was up to 1.5 eV too narrow. We have tested no fluoride, whose gap may be several eV too narrow.", "r²SCAN+U can choose the wrong magnetic order, or give one to a crystal that really has none.", "With a U, an order of the d orbitals can distort a crystal far more than it really does."], "caution": "The crystal's structure or ground state is in some doubt; see the notes after the results.", "structure": {"cell": {"a": 5.952, "c": 14.375}, "sites": [["Ce", "3a", 0, 0, 0], ["Co", "3b", 0, 0, 0.5], ["F", "18h", 0.1613, 0.8387, 0.5797]], "relaxed_in": "r²SCAN+U (U = 1 eV on Ce and 2.3 eV on Co)", "starting_structure": "a calculated one from the Alexandria database"}, "values": {"is_altermagnet": false, "largest_spin_moment_within_a_sphere_μB": 2.64}, "ground_state": {"method": "r²SCAN+U", "program": "dft", "energy_above_hull_meV_per_atom": 48, "magnetic_order": "antiferromagnetic", "kind_of_order_is_decided_in_this_method": false}, "notes_on_the_results": {"notes": ["In the calculated order, spins are opposed in 2/3 of the Co–Co pairs at 5.90 Å and in 2/3 at 5.95 Å. The real crystal's pattern can be another.", "It isn't an altermagnet, since a translation takes one spin's atoms to the other's, which makes the two spins' bands the same at every k-point. None of the orders that were searched is one.", "The remaining notes are on the crystal's structure and ground state.", "The crystal's structure is within 0.1 Å of space group Fm-3m.", "The crystal's relaxation began in space group Fm-3m with 8 atoms in the primitive cell, and didn't keep that symmetry.", "The magnetic order is undecided, since the lowest states are too close to rank with confidence.", "The gap depends on the order: in r²SCAN+U and on the same k-points, another state, with a net moment of 3.0 μB per formula unit, has a gap that is 0.06 eV narrower."]}}